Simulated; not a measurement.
{"formula": "Nb(O2)F5", "space_group": "Imm2", "property": "spontaneous polarisation and its reversal", "method": {"name": "r²SCAN+rVV10, by the Berry phase along a path from a relaxed non-polar structure, at 0 K", "program": "The DFT code, with our own scripts for that structure, the path, the branch and the barrier", "known_error": "In our tests on 22 ferroelectric phases, the polarisation at 0 K was typically 28% from the one measured at finite temperature and usually too high, by half or more in all five with barriers under 5 meV per atom. At worst it was 6.6 times the measured one in SrBi₂Ta₂O₉ and 3.5 times in Sn₂P₂S₆, or 1.9 and 2.3 times other published values, which we took up only after seeing those misses. No measurement tests the barrier or the field."}, "notes": ["The polarisation is the change from the reference, a non-polar structure halfway to the reversed crystal, on the one branch that the Berry phase follows over 6 points of a path from there to the crystal, which are interpolated and not relaxed. It is the charge that this route carries, and one that moves other atoms, or turns whole molecules, can give another size or the opposite sign.", "The reference was relaxed with its symmetry held, and is given with its own axes, origin and order of sites.", "The shifts of the crystal's sites run from the reference to the crystal, and are measured from the mean of the F atoms.", "The reference is the top of the path. Another route could be easier.", "The ideal field comes from the path's steepest slope of the energy against the polarisation, with the whole crystal turning over at once. Real crystals switch at far lower fields, by moving the walls between domains, if they don't break down first.", "References were sought only in the cell of the crystal's magnetic order. An antipolar order that needs a larger cell wasn't tried, and could lie far lower, even below the crystal.", "The remaining notes are on the crystal's structure and ground state.", "Where the moments lie on non-metals, the gap in r²SCAN+rVV10 can be far narrower than a hybrid functional's.", "r²SCAN+rVV10 can choose the wrong magnetic order, or give one to a crystal that really has none."], "values": {"spontaneous_polarisation_μC_per_cm2": 19.9, "switching_barrier_upper_bound_meV_per_atom": 8.9, "polar_well_depth_upper_bound_meV_per_atom": 8.9, "ideal_switching_field_upper_bound_MV_per_cm": 7.4, "its_components_along_the_axes_μC_per_cm2": {"c": 19.9}, "quanta_between_branches_μC_per_cm2": {"c": 56.4}, "shifts_along_the_polarisation_Å": {"Nb": 0.35, "O1": 0.03, "O2": 0.08, "F1": 0.12, "F2": -0.03}, "reference_band_gap_eV": 1.98, "reference_energy_above_the_crystal_meV_per_atom": 8.9, "reference_structure": {"space_group": "Immm", "cell": {"a": 4.075, "b": 7.337, "c": 8.199}, "sites": [["Nb", "2a", 0, 0, 0], ["O", "4f", 0.352, 0.5, 0], ["F", "2b", 0, 0.5, 0.5], ["F", "8l", 0, 0.179, 0.1603]]}}, "structure": {"cell": {"a": 7.069, "b": 8.04, "c": 4.24}, "sites": [["Nb", "2a", 0, 0, 0], ["O", "2b", 0, 0.5, 0.073], ["O", "2b", 0, 0.5, 0.7883], ["F", "2a", 0, 0, 0.4474], ["F", "8e", 0.1815, 0.1598, 0.9106]], "relaxed_in": "r²SCAN+rVV10", "starting_structure": "a calculated one from the Alexandria database"}, "ground_state": {"method": "r²SCAN+rVV10", "program": "dft", "energy_above_hull_meV_per_atom": 67, "magnetic_order": "antiferromagnetic"}, "notes_on_the_results": {"notes": ["The path has a gap at every point that was calculated."]}, "run_times": {"this_property": ["r²SCAN+rVV10 relaxation, 2 runs (16 atoms, spin-polarised): 17 s (36 k-points, 10 steps) and 17 s (175 k-points, 2 steps) on 16 vCPUs (AMD EPYC).", "r²SCAN+rVV10 single point with band energies, 3 runs (16 atoms, 175 k-points, spin-polarised): from 15 s (bands at 15 k-points) to 21 s (bands at 55 k-points) on 16 vCPUs (AMD EPYC), summing to 56 s.", "r²SCAN+rVV10 single point with Berry-phase polarisation, 6 runs (16 atoms, 144 k-points, spin-polarised): 9 to 19 s each on 16 vCPUs (AMD EPYC), summing to 1.7 min.", "Together these used 51 vCPU-minutes."]}}